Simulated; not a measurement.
{"formula": "Mn(H2PO4)2·4H2O", "space_group": "P-1", "property": "band gap and magnetic moments under pressure", "method": {"name": "r²SCAN+U+rVV10 (U = 1.7 eV on Mn), from cells of slightly less and more volume with the shape and atoms relaxed, at 0 K", "program": "dft", "known_error": "In our tests of r²SCAN on nine mostly stiff crystals without moments, the gap's dE/d ln V was on average 1.0 eV from the measured one and its dE/dP 7 meV per GPa, though a soft crystal's error per GPa can be many times that, and those tests say nothing of a magnet's slopes."}, "notes": ["Its molecules, chains or layers are only weakly bound to one another, so the modulus, and any slope per GPa, is rough.", "The remaining notes are on the crystal's structure and ground state.", "In our tests on oxides of divalent Mn or Ni, the gap in r²SCAN with a U was mostly too narrow, by up to 1.8 eV.", "r²SCAN+U+rVV10 can choose the wrong magnetic order, or give one to a crystal that really has none."], "caution": "Some of these results are doubtful; see the notes after them.", "structure": {"cell": {"a": 7.584, "b": 7.771, "c": 9.146, "alpha": 67.3, "beta": 85.52, "gamma": 73.4}, "sites": [["Mn", "2i", 0.1455, 0.2277, 0.2985], ["H", "2i", 0.0088, 0.3235, 0.8046], ["H", "2i", 0.1711, 0.6272, 0.5056], ["H", "2i", 0.1806, 0.7327, 0.8765], ["H", "2i", 0.2121, 0.8716, 0.0944], ["H", "2i", 0.3042, 0.0385, 0.0689], ["H", "2i", 0.3252, 0.994, 0.8557], ["H", "2i", 0.3289, 0.4432, 0.388], ["H", "2i", 0.3553, 0.5001, 0.6027], ["H", "2i", 0.3434, 0.8153, 0.4405], ["H", "2i", 0.413, 0.426, 0.2317], ["H", "2i", 0.4846, 0.7398, 0.134], ["H", "2i", 0.4793, 0.945, 0.3805], ["P", "2i", 0.091, 0.1009, 0.6959], ["P", "2i", 0.2454, 0.4313, 0.9161], ["O", "2i", 0.0242, 0.7945, 0.1946], ["O", "2i", 0.0441, 0.9099, 0.747], ["O", "2i", 0.0548, 0.2319, 0.5242], ["O", "2i", 0.0718, 0.4939, 0.8149], ["O", "2i", 0.263, 0.6077, 0.9521], ["O", "2i", 0.2656, 0.2567, 0.0694], ["O", "2i", 0.3007, 0.0618, 0.7385], ["O", "2i", 0.3048, 0.5822, 0.4954], ["O", "2i", 0.3215, 0.9159, 0.0516], ["O", "2i", 0.3462, 0.365, 0.3219], ["O", "2i", 0.3514, 0.9492, 0.4042], ["O", "2i", 0.4146, 0.3842, 0.8112]], "relaxed_in": "r²SCAN+U+rVV10 (U = 1.7 eV on Mn)", "starting_structure": "a calculated one from the Materials Cloud three-dimensional crystals database, as copied in the data set Massive Atomic Diversity"}, "values": {"gap_slope_with_pressure_meV_per_GPa": 1.9, "gap_slope_with_log_volume_eV": -0.06, "least_direct_gap_slope_with_log_volume_eV": 0.04, "log_moment_slope_with_log_volume": 0.0, "hydrostatic_bulk_modulus_GPa": 32.8}, "ground_state": {"method": "r²SCAN+U+rVV10", "program": "dft", "energy_above_hull_meV_per_atom": 0, "band_gap_eV": 4.28, "magnetic_order": "antiferromagnetic"}, "notes_on_the_results": {"notes": ["With 2% less and more volume (steps of 0.02 in ln V), and the shape and atoms relaxed, in the same magnetic order, the pressure changes by +0.69 and −0.62 GPa, which is a bulk modulus of 32.8 GPa. Each 1% of volume changes a by 0.47%, b by 0.24% and c by 0.32%, and the angles too.", "The r²SCAN+U+rVV10 gap changes by +2 meV when squeezed and by −1 meV when stretched, so dE/d ln V is −0.06 eV and dE/dP is 1.9 meV per GPa.", "The least direct gap changes by −1 meV when squeezed and by +1 meV when stretched, so its dE/d ln V is 0.04 eV and its dE/dP is −1.2 meV per GPa.", "The integral of the spin density's size, which is 0.19 μB per atom, changes by −0.01% when squeezed and by +0.01% when stretched, so d ln m/d ln V is 0.00.", "A slope of under 1 eV in the volume is within the method's error, so even its sign is unsure."]}, "run_times": {"this_property": ["r²SCAN+U+rVV10 relaxation in a fixed cell, 11 runs (54 atoms, 100 k-points, spin-polarised): from 2.2 min (2 steps) to 6.7 min (9 steps) on 16 vCPUs (AMD EPYC), summing to 51 min.", "r²SCAN+U+rVV10 single point with band energies, 3 runs (54 atoms, 100 k-points, spin-polarised): from 1.7 min (bands at 52 k-points) to 2.2 min (bands at 53 k-points) on 16 vCPUs (AMD EPYC), summing to 5.8 min.", "Together these used 15 vCPU-hours."]}}